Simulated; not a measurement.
{"defect": "N in place of Si", "place": "3.7 Å into the Si from interface 1, the (001) interface of Si₀.₇₅Ge₀.₂₅ under Si", "stack": "Si₀.₇₅Ge₀.₂₅ on Si(001)", "series": ["N on the Si site of Si in a stack of Si₀.₇₅Ge₀.₂₅ on Si(001), by its depth at interface 1, the (001) interface of Si₀.₇₅Ge₀.₂₅ under Si"], "model": "The clean cell has 240 atoms and is 12.2 × 12.2 Å in the plane. It repeats 17 Å of Si₀.₇₅Ge₀.₂₅ and 16 Å of Si, with no vacuum. The cell is a coherent (001) superlattice of 17 Å of Si₀.₇₅Ge₀.₂₅ and 16 Å of Si, with Si's r²SCAN lattice constant in the plane (a = 5.444 Å). The Si₀.₇₅Ge₀.₂₅ is compressed by 0.9%. The alloy is quasi-random, with nearly its mean composition in each plane, and its band edges are those of a small cell that was chosen to match larger random ones'. It was built from the ideal lattices, and r²SCAN relaxed its atoms and, with the alloy ordered, its period.", "method": "Plane-wave PAW DFT in our DFT code, with waves that fade out about a cutoff of 510 eV and end at 561, the one k-point (¼, ¼, ¼) and 0.01 eV of Gaussian smearing. The meta-GGA r²SCAN and the screened hybrid HSE06 each relaxed all the atoms, at a fixed lattice. The learned potential PET-MAD, which knows no charge, relaxed 46 starts near this site and proposed 12 forms. Rough neutral single points, and then the relaxed states' orbitals, suggested which charges could be stable with the Fermi level between about -0.3 and 1.1 eV on HSE06's scale below. No charge past ±4 was tried, nor past ±2 in a cell that differs from the clean one only by an O atom or an added H. r²SCAN relaxed the likeliest forms, and some that were built by rule, with the charge +1, 0 or −1. In each charge that it held, it also relaxed any new form among the lowest two that another learned potential found from those forms and 32 or more distortions. That search had two rounds, whose starts and forms are counted together, repeats included. The second had more and other distortions, and handed up to twice as many forms to r²SCAN. HSE06 relaxed the lowest of them and further starts, with the charge +1, 0 or −1. Each charge's lowest state was then solved again, in every functional, with a free spin and a search for lower electronic states. A charge counts only if it stays at the defect. Its periodic images are removed by this study's own solution of Komsa and Pasquarello's model, with a Gaussian charge and a fitted dipole between layers of calculated permittivity, lined up at the far atoms. As a check, HSE06 relaxed each state again in a cell of twice the area, without that search. A layer's band edges are calculated apart, in the same functional on a k-mesh, and lined up by the potential at its inner atoms. They are the bulk material's, and lack a thin layer's confinement, though a monolayer's are those of the lone sheet. A crystal's have r²SCAN's shift from spin–orbit coupling, which nothing else has, and a glass's lie in the tails of its bands. No energy has vibrations or temperature.", "known_errors": "Against 10 measured levels of dangling bonds at Si and SiC under SiO₂, HSE06 was 0.58 eV off on average (28% of the gap). That failed our check, as it did no better between like cases than predicting no change. On Si its +1/0 levels were on average 0.31 eV too low (28%), and its 0/−1 levels 0.13 eV too high (12%). On SiC those of a C adatom over a second-layer C, which may not be the measured centre, were 2.01 eV too high (62%). Against 46 measured levels of main-group defects in bulk crystals, placed in the middle of such stacks' channels, HSE06 gave a value for 43, and was 0.13 eV off on average (7% of the gap). That missed our marks, but beat predicting no change between like cases. Against 24 measured levels of transition metals placed likewise, HSE06 was 0.18 eV off on average (13% of the gap). That passed our check. Against 7 measured valence offsets of heterojunctions, HSE06 was 0.12 eV off on average (23% of their size). That missed our marks, but beat predicting no change between like cases. HSE06's isotropic hyperfine couplings were a median of 22% from 9 measured ones. That missed our marks, but beat predicting no change between like cases. This stack's HSE06 barrier for holes from Si₀.₇₅Ge₀.₂₅ into Si, as a mean over its interfaces, is 0.04 eV (21%) over the median of 4 laboratories' measurements. A 4×4 k-mesh moved r²SCAN's formation energies of seven defects by up to 0.03 eV (about 1%) in a stack on Si that is 12 Å wide, and a Si vacancy's by 0.18 eV (about 5%) in one of 11 Å. The search for forms had one round unless the method says two, and it can miss a lower one, above all in a glass. After one round, a harder search put some charge over 0.1 eV lower in r²SCAN in 18 of 70 random defects, by 0.55 eV on average (19% of those formation energies) and up to 1.3. After two, a third round did so in 8 of 50 others, by 0.47 eV on average (23% of those formation energies) and up to 1.0. A state with fewer than two unpaired electrons had our DFT code's light search for lower electronic states, and its standard one lowered none of 180 such states. In 139 defects, VASP's r²SCAN levels on the same structures differed by 0.02 eV on average (0.8% of the first layer's HSE06 gap).", "conventions": "Edges, levels and orbitals count from each functional's own valence edge of Si₀.₇₅Ge₀.₂₅, where that layer comes nearest to the defect. A formation energy has the Fermi level there, and exchanges atoms with N₂ molecules and Si. A solid element has its r²SCAN structure, a dense k-mesh, and no spin unless it's Cr, Mn, Fe, Co or Ni. Atoms keep their numbers in the clean stack. The near atoms' places count from the defect's centre, with z across the layers. Each is at its periodic image nearest that, so a bond may cross the cell's edge. An IAO charge is an atom's charge in our DFT code's intrinsic atomic orbitals. A distortion includes any shift of whole layers against each other, which so small a cell can exaggerate.", "the_site_in_the_clean_stack_in_HSE06": {"atoms": [{"atom": "Si145", "bonds_angstrom": ["Si 2.357", "Si 2.357", "Si 2.358", "Si 2.359"], "bond_angles_degrees": [109.2, 109.3, 109.4, 109.5, 109.7, 109.7], "iao_charge": 0.0}]}, "band_edges_eV": {"HSE06": {"Si₀.₇₅Ge₀.₂₅": {"valence": 0.0, "conduction": 0.91}, "Si": {"valence": -0.26, "conduction": 0.86}}, "HISS": {"Si₀.₇₅Ge₀.₂₅": {"valence": 0.0, "conduction": 1.17}, "Si": {"valence": -0.28, "conduction": 1.12}}, "TASK": {"Si₀.₇₅Ge₀.₂₅": {"valence": 0.0, "conduction": 0.83}, "Si": {"valence": -0.25, "conduction": 0.75}}, "r²SCAN": {"Si₀.₇₅Ge₀.₂₅": {"valence": 0.0, "conduction": 0.57}, "Si": {"valence": -0.24, "conduction": 0.52}}, "G₀W₀ from HSE06, in the bulk crystal, on HSE06's scale, with no like correction to the defect's levels": {"known_error": "G₀W₀'s edges aren't shown to be better than the hybrids'. It has no vertex terms or vibrations, its gap of Si is 1.41 eV, or 26% over the 1.12 measured at room temperature, and a start from r²SCAN made seven crystals' gaps 6 to 15% narrower.", "Si₀.₇₅Ge₀.₂₅": {"valence": -0.55, "conduction": 0.62}, "Si": {"valence": -0.81, "conduction": 0.6}}}, "lowest held charges as the Fermi level rises through the gap of Si₀.₇₅Ge₀.₂₅": {"HSE06": ["+1", "0", "−1"], "HISS": ["+1", "0", "−1"], "TASK": ["0", "−1"], "r²SCAN": ["0", "−1"]}, "charge_transition_levels": [{"charges": "+1/0", "eV": {"HSE06": 0.17, "HISS": 0.19, "TASK": -0.11, "r²SCAN": -0.1}, "against Si₀.₇₅Ge₀.₂₅": {"in the gap": ["HSE06", "HISS"], "under the valence edge": ["TASK", "r²SCAN"]}, "in_HSE06": {"both_charges_can_be_the_lowest": true, "mass_weighted_distortion_angstrom_root_u": 5.3, "note": "The two charges differ in their bonds, so the distortion and any relaxation energy include that rebonding, which may have a barrier.", "from the edges of Si₀.₇₅Ge₀.₂₅, eV": {"over_valence": 0.17, "under_conduction": 0.74}, "from the edges of Si, eV": {"over_valence": 0.43, "under_conduction": 0.69}, "at the fixed atoms of charge +1": {"vertical_level_eV": 0.48, "relaxation_energy_eV": 0.31}, "at the fixed atoms of charge 0": {"vertical_level_eV": -0.24, "relaxation_energy_eV": 0.41}, "eV in a cell of twice the area": 0.17}}, {"charges": "0/−1", "eV": {"HSE06": 0.62, "HISS": 0.91, "TASK": 0.53, "r²SCAN": 0.4}, "against Si₀.₇₅Ge₀.₂₅": {"in the gap": ["HSE06", "HISS", "TASK", "r²SCAN"]}, "in_HSE06": {"both_charges_can_be_the_lowest": true, "mass_weighted_distortion_angstrom_root_u": 2.1, "from the edges of Si₀.₇₅Ge₀.₂₅, eV": {"over_valence": 0.62, "under_conduction": 0.29}, "from the edges of Si, eV": {"over_valence": 0.88, "under_conduction": 0.24}, "at the fixed atoms of charge 0": {"vertical_level_eV": 0.81, "relaxation_energy_eV": 0.18}, "at the fixed atoms of charge −1": {"vertical_level_eV": 0.34, "relaxation_energy_eV": 0.28}, "eV in a cell of twice the area": 0.62}}], "U = E(q+1) + E(q−1) − 2E(q), in eV, by q": {"0": {"HSE06": 0.45, "HISS": 0.72, "TASK": 0.63, "r²SCAN": 0.5}}, "charge_states": [{"charge": "+1", "formation_energy_eV": {"HSE06": 1.55, "HISS": 1.66, "r²SCAN": 1.54}, "in_HSE06": {"net_spin_moment_mu_B": 0, "atoms": [{"atom": "N241", "bonds_angstrom": {"Si160": 2.012, "Si135": 2.012, "Si155": 2.014, "Si140": 2.015}, "bond_angles_degrees": [109.2, 109.3, 109.4, 109.5, 109.5, 109.9], "iao_charge": -0.79}], "new_bonds_angstrom": {"Si135–N241": 2.01, "Si140–N241": 2.01, "Si155–N241": 2.01, "Si160–N241": 2.01}, "largest_move_of_a_host_atom_angstrom": {"within 5 Å": 0.35, "beyond": 0.09}, "localised_orbitals": [{"eV": 0.46, "spin": "both", "filling": 0.0, "share_on_the_near_atoms": 0.62, "largest_shares": {"N241": 0.08, "Si140": 0.08, "Si155": 0.08, "Si135": 0.08}}], "included_correction_for_periodic_images_eV": 0.06, "near_atoms_angstrom": {"N241": [0.45, 0.15, -0.34], "Si160": [0.98, -1.4, 0.82], "Si135": [-1.11, -0.37, -1.5], "Si155": [-0.07, 1.71, 0.82], "Si140": [2.02, 0.68, -1.5], "Si164": [-0.75, -2.21, 2.29], "Si168": [-1.93, 1.31, 2.3], "Si147": [-3.09, -1.05, -0.31], "Si170": [2.83, -1.0, 2.3], "Si124": [-0.72, -2.24, -2.96], "Si148": [-0.76, 3.69, -0.36], "Si149": [1.66, -3.39, -0.36], "Si165": [1.66, 2.52, 2.29], "Si128": [-1.91, 1.36, -2.98], "Si175": [-1.38, -0.46, 3.73], "Si158": [-3.82, 0.75, 1.03], "Si154": [-2.59, -2.92, 1.02]}}, "change of HSE06's formation energy in a cell of twice the area, eV": 0.01, "higher_forms_without_the_electronic_search": {"HSE06": [{"eV_higher": 0.23, "net_spin_moment_mu_B": 0, "new_bonds_angstrom": {"Si135–N241": 1.86, "Si155–N241": 1.87, "Si160–N241": 1.87}}], "r²SCAN": [{"eV_higher": 0.16, "net_spin_moment_mu_B": 0, "new_bonds_angstrom": {"Si135–N241": 1.86, "Si155–N241": 1.87, "Si160–N241": 1.87}}, {"eV_higher": 0.94, "net_spin_moment_mu_B": 0, "new_bonds_angstrom": {"Si135–Si155": 2.47, "Si135–N241": 1.8, "Si140–N241": 1.81, "Si160–N241": 1.82}, "broken_bonds_angstrom": {"Si124–Si135": 3.51}}, {"eV_higher": 0.99, "net_spin_moment_mu_B": 0, "new_bonds_angstrom": {"Si135–N241": 1.81, "Si140–Si155": 2.49, "Si140–N241": 1.8, "Si160–N241": 1.82}, "broken_bonds_angstrom": {"Si130–Si140": 3.47}}]}}, {"charge": "0", "formation_energy_eV": {"HSE06": 1.72, "HISS": 1.85, "r²SCAN": 1.44}, "in_HSE06": {"net_spin_moment_mu_B": 1, "atoms": [{"atom": "N241", "bonds_angstrom": {"Si135": 1.836, "Si160": 1.837, "Si155": 1.838}, "bond_angles_degrees": [118.2, 118.2, 118.5], "iao_charge": -0.96}, {"atom": "Si140", "bonds_angstrom": {"Si150": 2.319, "Si130": 2.321, "Si125": 2.327}, "bond_angles_degrees": [111.7, 112.3, 113.8], "iao_charge": -0.03, "iao_charge_in_the_clean_stack": 0.0}], "new_bonds_angstrom": {"Si135–N241": 1.84, "Si155–N241": 1.84, "Si160–N241": 1.84}, "largest_move_of_a_host_atom_angstrom": {"within 5 Å": 0.4, "beyond": 0.14}, "hirshfeld_spins": {"Si140": 0.48}, "hyperfine_couplings_MHz": [{"atom": "Si140", "isotope": "Si-29", "isotropic": -244.7, "principal_values": [-372.9, -180.7, -180.5]}, {"atom": "Si112", "isotope": "Si-29", "isotropic": -31.4, "principal_values": [-39.9, -27.7, -26.6]}, {"atom": "N241", "isotope": "N-14", "isotropic": 29.5, "principal_values": [26.9, 26.9, 34.8]}, {"atom": "Si150", "isotope": "Si-29", "isotropic": 9.4, "principal_values": [6.3, 10.1, 11.8]}], "included_correction_for_periodic_images_eV": 0.0, "near_atoms_angstrom": {"N241": [0.0, 0.0, 0.0], "Si135": [-1.18, -0.39, -1.35], "Si160": [0.81, -1.4, 0.88], "Si155": [-0.19, 1.6, 0.88], "Si140": [2.44, 0.83, -1.81], "Si147": [-3.19, -1.08, -0.3], "Si168": [-2.01, 1.32, 2.37], "Si164": [-0.81, -2.28, 2.37], "Si170": [2.75, -1.0, 2.27], "Si124": [-0.72, -2.2, -2.9], "Si128": [-1.86, 1.33, -2.92], "Si165": [1.61, 2.47, 2.26], "Si149": [1.61, -3.34, -0.34], "Si148": [-0.72, 3.63, -0.34], "Si175": [-1.43, -0.48, 3.76], "Si158": [-3.85, 0.73, 1.05], "Si154": [-2.63, -2.94, 1.04], "Si150": [4.14, 1.42, -0.35], "Si130": [2.99, -1.05, -3.06], "Si125": [1.72, 2.63, -3.09]}}, "change of HSE06's formation energy in a cell of twice the area, eV": 0.0, "higher_forms_without_the_electronic_search": {"HSE06": [{"eV_higher": 0.27, "net_spin_moment_mu_B": 1, "new_bonds_angstrom": {"Si135–N241": 2.01, "Si140–N241": 2.02, "Si155–N241": 2.02, "Si160–N241": 2.01}}], "r²SCAN": [{"eV_higher": 0.26, "net_spin_moment_mu_B": 1, "new_bonds_angstrom": {"Si135–N241": 2.02, "Si140–N241": 2.03, "Si155–N241": 2.03, "Si160–N241": 2.03}}]}}, {"charge": "−1", "formation_energy_eV": {"HSE06": 2.34, "HISS": 2.76, "r²SCAN": 1.85}, "in_HSE06": {"net_spin_moment_mu_B": 0, "atoms": [{"atom": "N241", "bonds_angstrom": {"Si160": 1.817, "Si155": 1.819, "Si135": 1.819}, "bond_angles_degrees": [119.6, 119.6, 120.4], "iao_charge": -0.99}], "new_bonds_angstrom": {"Si135–N241": 1.82, "Si155–N241": 1.82, "Si160–N241": 1.82}, "largest_move_of_a_host_atom_angstrom": {"within 5 Å": 0.41, "beyond": 0.15}, "localised_orbitals": [{"eV": 0.29, "spin": "both", "filling": 1.0, "share_on_the_near_atoms": 0.53, "largest_shares": {"Si140": 0.35, "N241": 0.08}}], "included_correction_for_periodic_images_eV": 0.04, "near_atoms_angstrom": {"N241": [-0.16, -0.06, 0.12], "Si135": [-1.2, -0.4, -1.33], "Si155": [-0.21, 1.59, 0.89], "Si160": [0.78, -1.4, 0.89], "Si140": [2.22, 0.76, -1.66], "Si168": [-2.02, 1.33, 2.38], "Si147": [-3.2, -1.09, -0.3], "Si164": [-0.82, -2.29, 2.38], "Si170": [2.74, -0.99, 2.25], "Si128": [-1.84, 1.33, -2.92], "Si165": [1.6, 2.46, 2.24], "Si124": [-0.7, -2.19, -2.9], "Si149": [1.6, -3.32, -0.35], "Si148": [-0.7, 3.62, -0.35], "Si175": [-1.44, -0.49, 3.75], "Si158": [-3.86, 0.73, 1.04], "Si154": [-2.63, -2.95, 1.04]}}, "change of HSE06's formation energy in a cell of twice the area, eV": 0.0, "higher_forms_without_the_electronic_search": {"r²SCAN": [{"eV_higher": 0.03, "net_spin_moment_mu_B": 0, "new_bonds_angstrom": {"Si140–N241": 1.83, "Si155–N241": 1.82, "Si160–N241": 1.83}}, {"eV_higher": 0.36, "net_spin_moment_mu_B": 0, "new_bonds_angstrom": {"Si135–N241": 2.02, "Si140–N241": 2.03, "Si155–N241": 2.03, "Si160–N241": 2.03}}]}}], "agreement_of_the_functionals": {"formation_energies_of_one_sign": "3 of 3"}, "run_times": ["r²SCAN relaxation in our DFT code, 20 runs (240 atoms): 38 to 226 s each on 16 vCPUs (AMD EPYC).", "search of the defect's forms with the learned potential PET-MAD, 2 runs (240 atoms): 197 to 299 s each on 16 vCPUs (AMD EPYC).", "r²SCAN single point with a search for lower states in our DFT code, 4 runs (240 atoms): 116 to 202 s each on 16 vCPUs (AMD EPYC).", "r²SCAN rough single points on the proposed forms in our DFT code, 4 runs (240 atoms): 36 to 163 s each on 16 vCPUs (AMD EPYC, Intel Xeon).", "relaxations with a learned potential, and not DFT, 6 runs (240 atoms): 4 to 7 s each on one shared H100.", "HSE06 relaxation in our DFT code, 3 runs (240 to 480 atoms): 15 to 34 s each on one H200.", "HSE06 single point with a search for lower states in our DFT code, 3 runs (240 atoms): 35 to 45 s each on one H200.", "HSE06 relaxation in our DFT code, 3 runs (240 atoms): 198 to 291 s each on 16 vCPUs (AMD EPYC).", "HSE06 relaxation in our DFT code (240 atoms): 266 s on 32 vCPUs (AMD EPYC).", "HSE06 single point with a search for lower states in our DFT code, 5 runs (240 atoms): 37 to 51 s each on one H100.", "HISS single point with a search for lower states in our DFT code, 3 runs (240 atoms): 52 to 60 s each on one H100.", "HISS single point with a search for lower states in our DFT code (240 atoms): 59 s on one H200.", "TASK single point with a search for lower states in our DFT code, 4 runs (240 atoms): 140 to 201 s each on 16 vCPUs (AMD EPYC).", "HSE06 relaxation in our DFT code, 3 runs (480 atoms): 36 to 56 s each on one H100."]}